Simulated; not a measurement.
{"formula": "Cd3ZnTe4", "space_group": "P-43m", "property": "point defect", "of": {"defect": "Li on Zn's site"}, "method": {"name": "DD-RSH-CAM supercell at one k-point, with the atoms relaxed from where r²SCAN+rVV10 left them after a search in PBEsol, and corrected for its size, with r²SCAN+rVV10's changes of energy in a larger supercell of 96 atoms", "program": "VASP 6.6.1, with our DFT code for the band gap and the permittivities, and pydefect 0.10.1 for the correction", "known_error": "Four deep acceptors' levels were 0.4 to 1.2 eV deeper than measured; those tests had no larger supercell and no relaxation in the hybrid."}, "notes": ["Charges from +1 to −1 were calculated, in a supercell of 48 atoms whose images lie 11.1 Å apart. There, at one mean-value k-point, away from Γ, VASP relaxed nine defect structures with PBEsol, and then, with r²SCAN+rVV10, the best at each charge that the defect held. A relaxation stops, often at its first step in the second functional, once it is predicted to gain under 4 meV more in the first or 8 meV in the second, and that gain is counted. One that runs out of steps may have up to 50 meV left. The size correction (after Kumagai and Oba) uses a static permittivity of 10.5.", "Only the nearest neighbours are listed, so longer bonds may be left out.", "A shallow level's depth isn't the hybrid's own, since the model takes its mass and permittivity from the study in r²SCAN.", "The remaining notes are on the crystal's structure and ground state.", "The gap in r²SCAN+rVV10 is typically 20 to 30% too narrow, by our tests.", "With spin–orbit coupling a gap in r²SCAN+rVV10 is usually too narrow, so it needn't be nearer the real one than the gap without."], "caution": "Some of these results are doubtful; see the notes after them.", "values": {"host_band_gap_eV": 2.12, "stable_charges": [0, -1], "transition_levels": [{"charges": "0/-1", "above_valence_band_eV": 0.08, "below_conduction_band_eV": 2.04, "kind": "shallow acceptor"}]}, "structure": {"cell": {"a": 6.406}, "sites": [["Cd", "3c", 0, 0.5, 0.5], ["Zn", "1a", 0, 0, 0], ["Te", "4e", 0.2393, 0.2393, 0.2393]], "relaxed_in": "r²SCAN+rVV10", "starting_structure": "an ordered model of a disordered alloy, made by putting other elements into a structure from the Materials Project or the Crystallography Open Database and relaxing it with the learned potential PET-OMat"}, "ground_state": {"method": "r²SCAN+rVV10", "program": "our DFT code", "energy_above_hull_meV_per_atom": 8, "magnetic_order": "none"}, "notes_on_the_results": {"notes": ["VASP then relaxed the perfect cell and three of the defect's structures in DD-RSH-CAM, on the same lattice but without dispersion forces. The perfect cell's atoms moved by up to 0.02 Å, which gained 0.02 eV, and the defect's structures were given the same moves beforehand. The valence-band top is the perfect cell's highest level, moved by r²SCAN's step from its k-point to the true top, and the gap of 2.1 eV is DD-RSH-CAM's by our DFT code. These values leave out spin–orbit coupling, which narrows the ground state's gap by 0.26 eV. DD-RSH-CAM's share of exact exchange falls from 100% at short range to 13% at long range, which is the inverse of the crystal's electronic permittivity, and is half way between at 0.4 Å.", "With r²SCAN+rVV10, VASP also relaxed the states that are stable or nearly so in a larger supercell, of 96 atoms whose images lie 15.7 Å apart, and corrected them likewise. That changed their energies by 0.00 eV at −1. DD-RSH-CAM wasn't run in that cell, and its energies at those charges are given the same changes.", "As the Fermi level rises through the gap, the defect's charge goes from 0 to −1. (0/−1) is shallow: no deeper state of its hole was found, and a hydrogen-like model with a calculated band mass of 0.64 free-electron masses binds it by roughly 0.079 eV. No positive state was found to be stable in the gap (though +1 misses by only 0.09 eV).", "Counting from the valence-band top, the study from r²SCAN+rVV10's energies, in HSE06's gap of 1.7 eV, has (0/−1) shallow, about 0.079 eV from the valence-band top by a hydrogen-like model.", "At a charge of −1, it has 4 Te at 2.69 Å, where Zn had 4 Te at 2.67 Å.", "At a charge of +1 it can rearrange, but the best such structure that was found misses being stable by 0.09 eV where it comes nearest: it has 4 Te at 2.56 to 2.74 Å, where Zn had 4 Te at 2.67 Å, and lies 0.7 Å off the site, and 2 Te atoms have moved 0.8 Å off their sites, and two Te have formed a bond of 2.79 Å.", "In DD-RSH-CAM some of the charge is in a band at a charge of 0, so that state is left out.", "The defect's own relaxation in DD-RSH-CAM gained 0.05 eV at +1 and 0.03 eV at −1.", "These further numbers aren't settled. A state at a charge of 0 isn't counted, since some of the charge is in a band. If it is counted, then by DD-RSH-CAM's own states, at +1, 0 and −1, (0/−1) lies 0.02 eV inside the valence band. The energy of so spread a hole depends on the cell. At its one k-point, the perfect crystal's highest filled level lies 0.44 eV below the valence-band top, and the hole gains up to 0.21 eV by exchange with itself."]}, "run_times": {"this_property": ["Our DFT code, r²SCAN DFPT permittivity and Born charges with their ground state (8 atoms, 5×5×5 k-mesh, 7×7×7 k-mesh for the density and further k-points of its own for the field's response): 44 s on 16 vCPUs (AMD EPYC).", "Our DFT code, RPA@r²SCAN dielectric matrix at one q-point with its ground state (8 atoms, 4 k-points, 1,097 empty bands, 150 eV screening cutoff): 21 s on 16 vCPUs (AMD EPYC).", "Our DFT code, DD-RSH-CAM single point (8 atoms, 54 k-points): 38 s on 16 vCPUs (AMD EPYC).", "Our DFT code, DD-RSH-CAM's screened stand-in single point with band energies (8 atoms, 54 k-points, bands at 1 k-point): 50 s on 16 vCPUs (AMD EPYC).", "Our DFT code, r²SCAN single point, 2 runs (8 atoms): 6 s (32 k-points) and 8 s (128 k-points) on 4 vCPUs (AMD EPYC).", "Our DFT code, r²SCAN single point with band energies, 3 runs (8 atoms): from 8 s (32 k-points, bands at 19 k-points) to 10 s (5×5×5 k-mesh, bands at 4 k-points) on 4 vCPUs (AMD EPYC), summing to 26 s.", "Our DFT code, HSE06 single point with band energies (8 atoms, 54 k-points, bands at 1 k-point): 37 s on 16 vCPUs (AMD EPYC).", "Our DFT code, r²SCAN DFPT Γ-point phonons, permittivity and Born charges with their ground state (8 atoms, 5×5×5 k-mesh, 7×7×7 k-mesh for the density and further k-points of its own for the field's response): 77 s on 16 vCPUs (AMD EPYC).", "pydefect, finite-size charge corrections, 12 runs: 2 to 3 s each on 4 vCPUs, summing to 27 s.", "Its runs, timed or not, include those on the perfect crystal, and the semilocal search for the defect's structures."]}}